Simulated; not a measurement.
{"formula": "SrIn3Sn", "space_group": "Cmcm", "property": "Mössbauer parameters", "of": {"nucleus": "119Sn"}, "method": {"name": "r²SCAN", "program": "dft", "known_error": "In our tests its isomer shifts missed 27 measured ones by 0.12 mm/s on average, and its splittings were typically a quarter off, and too large for tin(II)."}, "notes": ["The parameters are for atoms at rest. Velocities are for the γ ray of 23.87 keV. The splitting has the sign of eQVzz, for the excited level's tabulated quadrupole moment Q of −132 mb (Stone, IAEA, INDC(NDS)-0833, 2021).", "The isomer shift is against CaSnO₃ or SnO₂, from the density at the nucleus by a straight line that is fitted to the measured shifts of 27 sites. How well it ranks similar crystals hasn't been tested.", "Spin–orbit coupling is left out, which can move the gradients at and beside In and Sn. In our tests it moved some heavy elements' by next to nothing, and Bi's in Bi₂Se₃ by over half.", "The remaining notes are on the crystal's structure and ground state.", "r²SCAN puts grey tin, the reference for Sn, about 0.1 eV per atom too far below white tin, the metal (against the real difference in Mehl et al., arXiv:2010.07168). So a metal's formation energy can be about 0.1 eV too high for each Sn atom, as our fit to measured intermetallics also finds, with a wide scatter. That changes its energy above the hull only where elemental Sn is a competing phase."], "structure": {"cell": {"a": 7.328, "b": 11.528, "c": 7.164}, "sites": [["Sr", "4c", 0, 0.2364, 0.25], ["In", "4c", 0, 0.6346, 0.25], ["In", "8e", 0.2636, 0, 0], ["Sn", "4c", 0, 0.8784, 0.25]], "relaxed_in": "r²SCAN", "starting_structure": "a calculated one from the Alexandria database"}, "values": {"sites": {"Sn": {"isomer_shift_mm_per_s": 2.07, "quadrupole_splitting_mm_per_s": -0.37, "Vzz_1e21_V_per_m2": 4.33, "asymmetry": 0.36, "Vzz_axis": "along a"}}}, "ground_state": {"method": "r²SCAN", "program": "dft", "energy_above_hull_meV_per_atom": 46, "magnetic_order": "none"}, "notes_on_the_results": {"notes": ["By Löwdin's projections, Sn's valence shell holds 1.31 s and 2.78 p electrons, of which the p orbital along the axis of Vzz holds 0.90 electrons, and the two across it 0.94 each on average. These counts move charge from anions to cations, so they compare only between sites with like neighbours, and to about 0.03 electron. In our tests an imbalance of under 0.2 electron followed the gradient poorly. In a few test crystals an s electron was worth about +3.6 mm/s of shift, and a p electron −0.4."]}, "run_times": {"this_property": ["r²SCAN single point with electric field gradients, 2 runs (10 atoms): 14 s (700 k-points) and 24 s (1,440 k-points) on 16 vCPUs (AMD EPYC).", "r²SCAN single point (10 atoms, 300 k-points): 35 s on 4 vCPUs (AMD EPYC).", "Together these used 12 vCPU-minutes."]}}